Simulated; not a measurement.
{"formula": "Ca2HgTe4O10Cl2", "space_group": "P-1", "property": "electric field gradients and quadrupole couplings", "method": {"name": "r²SCAN", "program": "dft", "known_error": "These runs use's own PAW data, which differ from the ground state's."}, "notes": ["The gradients are for atoms at rest. Vzz is the tensor's principal value of largest size. A coupling is the size of eQVzz/h, for the isotope's tabulated quadrupole moment Q (Stone, IAEA, INDC(NDS)-0833, 2021). A site's number counts its element's sites in the structure's order.", "Spin–orbit coupling is left out, which can move the gradients at and beside Hg and Te. In our tests it moved some heavy elements' by next to nothing, and Bi's in Bi₂Se₃ by over half.", "We haven't compared a gradient at Hg with measurement, so the known error doesn't cover it.", "The remaining notes are on the crystal's structure and ground state.", "The gap in r²SCAN is typically 20 to 30% too narrow, by our tests."], "caution": "The crystal's structure or ground state is in some doubt; see the notes after the results.", "structure": {"cell": {"a": 5.506, "b": 7.239, "c": 9.581, "alpha": 67.86, "beta": 78.34, "gamma": 77.72}, "sites": [["Ca", "2i", 0.1682, 0.0926, 0.6004], ["Hg", "1a", 0, 0, 0], ["Te", "2i", 0.3807, 0.5778, 0.6354], ["Te", "2i", 0.3969, 0.1958, 0.1464], ["Cl", "2i", 0.1103, 0.6184, 0.1833], ["O", "2i", 0.0987, 0.093, 0.1979], ["O", "2i", 0.1685, 0.7971, 0.5308], ["O", "2i", 0.3313, 0.3988, 0.5233], ["O", "2i", 0.3709, 0.0391, 0.8373], ["O", "2i", 0.4515, 0.1824, 0.3428]], "relaxed_in": "r²SCAN", "starting_structure": "a calculated one from the Open Quantum Materials Database"}, "values": {"sites": {"Ca": {"Vzz_1e21_V_per_m2": 2.84, "asymmetry": 0.53, "isotope": "43Ca", "quadrupole_coupling_size_MHz": 2.8, "highest_NQR_line_MHz": 0.583}, "Hg": {"Vzz_1e21_V_per_m2": -14.1, "asymmetry": 0.02, "Vzz_axis": "at 15° to its shortest bond (to O)", "isotope": "201Hg", "quadrupole_coupling_size_MHz": 132, "highest_NQR_line_MHz": 65.9}, "Te1": {"Vzz_1e21_V_per_m2": -56.2, "asymmetry": 0.5}, "Te2": {"Vzz_1e21_V_per_m2": -47.3, "asymmetry": 0.41}, "Cl": {"Vzz_1e21_V_per_m2": 6.7, "asymmetry": 0.36, "isotope": "35Cl", "quadrupole_coupling_size_MHz": 13.2, "highest_NQR_line_MHz": 6.76}, "O1": {"Vzz_1e21_V_per_m2": 10.6, "asymmetry": 0.53, "isotope": "17O", "quadrupole_coupling_size_MHz": 6.59, "highest_NQR_line_MHz": 1.88}, "O2": {"Vzz_1e21_V_per_m2": 11.7, "asymmetry": 0.04, "isotope": "17O", "quadrupole_coupling_size_MHz": 7.26, "highest_NQR_line_MHz": 2.18}, "O3": {"Vzz_1e21_V_per_m2": 10.3, "asymmetry": 0.76, "isotope": "17O", "quadrupole_coupling_size_MHz": 6.4, "highest_NQR_line_MHz": 1.76}, "O4": {"Vzz_1e21_V_per_m2": 9.35, "asymmetry": 0.49, "isotope": "17O", "quadrupole_coupling_size_MHz": 5.79, "highest_NQR_line_MHz": 1.67}, "O5": {"Vzz_1e21_V_per_m2": 9.61, "asymmetry": 0.68, "isotope": "17O", "quadrupole_coupling_size_MHz": 5.95, "highest_NQR_line_MHz": 1.66}}}, "ground_state": {"method": "r²SCAN", "program": "dft", "energy_above_hull_meV_per_atom": 26, "magnetic_order": "none"}, "notes_on_the_results": {"notes": ["The remaining notes are on the crystal's structure and ground state.", "The crystal's relaxation moved far from the starting structure."]}, "run_times": {"this_property": ["r²SCAN single point with electric field gradients (19 atoms, 120 k-points): 69 s on 4 vCPUs (Intel Xeon)."]}}